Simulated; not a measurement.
{"formula": "Ti3VFe2", "space_group": "P4/mmm", "property": "magnetic moments under pressure", "method": {"name": "r²SCAN, from cells of slightly less and more volume with the shape and atoms relaxed, at 0 K", "program": "dft", "known_error": "In our tests of r²SCAN on three strongly magnetic metals, the net moment's fall with pressure was within 12% of the measured one in two of them, but three times too small in YFe₂, and in 29 crystals whose d ln m/d ln V was 1 or more, another meta-GGA found no magnetic order in half, and typically differed by a factor of two in the rest."}, "notes": ["The remaining notes are on the crystal's structure and ground state.", "r²SCAN puts the magnetic metals Cr, Fe and Co too low in energy beside many of their compounds, so one that has been made can seem unstable, most of all where that element is among its competing phases.", "r²SCAN can give a metal moments that are too large, or that the real one lacks, and can choose the wrong order."], "caution": "Some of these results are doubtful; see the notes after them.", "structure": {"cell": {"a": 2.988, "c": 9.215}, "sites": [["Ti", "1a", 0, 0, 0], ["Ti", "2g", 0, 0, 0.3162], ["V", "1d", 0.5, 0.5, 0.5], ["Fe", "2h", 0.5, 0.5, 0.1589]], "relaxed_in": "r²SCAN", "starting_structure": "a calculated one from the Alexandria database"}, "values": {"log_moment_slope_with_log_volume": null, "hydrostatic_bulk_modulus_GPa": null}, "ground_state": {"method": "r²SCAN", "program": "dft", "energy_above_hull_meV_per_atom": 16, "magnetic_order": "antiferromagnetic"}, "notes_on_the_results": {"notes": ["Under pressure the cell's shape doesn't follow smoothly, so the numbers that follow may be far off, and don't count as results. With 2% less and more volume (steps of 0.02 in ln V), and the shape and atoms relaxed, in the same magnetic order, the pressure changes by +3.83 and −3.56 GPa, which is a bulk modulus of 185 GPa. Each 1% of volume changes a by 0.48% and c by 0.04%. The integral of the spin density's size, which is 0.47 μB per atom, changes by −5.95% when squeezed and by +5.56% when stretched, so d ln m/d ln V is 2.88."]}, "run_times": {"this_property": ["r²SCAN relaxation in a fixed cell, 7 runs (12 atoms, 576 k-points, spin-polarised): from 23 s (2 steps) to 1.8 min (4 steps) on 16 vCPUs (Intel Xeon), summing to 6.8 min."]}}